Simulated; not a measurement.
{"formula": "NiCu2Au", "space_group": "Pmmm", "property": "orbital make-up of the electronic states", "method": {"name": "r²SCAN, with Löwdin's projections of the states", "program": "our DFT code", "known_error": "In our tests on 61 crystals, our DFT code and VASP agreed within 0.05 eV on a centre and 1 point on a share nine times in ten, but another choice of orbitals often changes a share by 10 to 60% of itself, and typically moves a centre by 0.1 eV, or by 0.3 for an early metal's d and 0.7 for a metal's p."}, "notes": ["Our DFT code projects the states on free atoms' orbitals, made orthogonal by Löwdin's method, and our own script averages over energy, so counts and shares are approximate.", "A shell's centre is the mean energy of the middle 80% of its filled states, over all its element's atoms, and its marks are the means around their 10% and 90% points. Its count includes its share of the bonds, so a formally empty shell has one too.", "Energies are from the Fermi level, and states are counted down to −12 eV. A shell may have gaps between its marks, so its centre is a mean and needn't be a level. Weight in a distant band can pull a mark far out, and the centre too.", "Densities of states are of both spins, and are converged to about 5%, except beside narrow peaks and in dips. Those at the Fermi level are averaged over about 0.1 eV, so beside a steep edge they take in its tail.", "The rest of the states lies in shells that aren't named, such as most elements' outer s, or in no orbital, as between the atoms. Most metals' empty p shells aren't projected on, so their neighbours' counts and shares take in part of that weight.", "These states are calculated without spin–orbit coupling, which would split Au 5d."], "structure": {"cell": {"a": 2.743, "b": 3.364, "c": 5.51}, "sites": [["Ni", "1a", 0, 0, 0], ["Cu", "2t", 0.5, 0.5, 0.2222], ["Au", "1c", 0, 0, 0.5]], "relaxed_in": "r²SCAN", "starting_structure": "a calculated one from the Alexandria database"}, "values": {"filled_shells": {"Ni 3d": {"electrons_per_atom": 9.0, "centre_eV": -1.2, "lower_mark_eV": -3.3, "upper_mark_eV": -0.4}, "Cu 3d": {"electrons_per_atom": 9.8, "centre_eV": -2.62, "lower_mark_eV": -4.3, "upper_mark_eV": -1.3}, "Au 5d": {"electrons_per_atom": 9.7, "centre_eV": -4.92, "lower_mark_eV": -6.5, "upper_mark_eV": -2.2}}, "states_at_the_fermi_level_per_eV_per_atom": 0.38, "mean_states_per_eV_per_atom_in_ranges_from_the_fermi_level": {"−1.5 to 0 eV": 1.59, "−0.3 to 0 eV": 0.71, "0 to 0.3 eV": 0.32, "0 to 1.5 eV": 0.31}, "shares_at_the_fermi_level_percent": {"Ni 3d": 48, "Cu 3d": 18, "Au 5d": 3, "the rest": 31}, "states_at_the_fermi_level_per_eV_per_atom_of_its_element": {"Ni 3d": 0.73, "Cu 3d": 0.14, "Au 5d": 0.051}}, "ground_state": {"method": "r²SCAN", "program": "our DFT code", "energy_above_hull_meV_per_atom": 66, "magnetic_order": "none"}, "notes_on_the_results": {"notes": ["Within 1.5 eV of the Fermi level the density of states, per eV and atom and averaged over about 0.1 eV, is highest (2.39) at −0.90 eV. It stays above half of that from −1.33 to −0.23 eV. Within 1.5 eV of the Fermi level it is lowest (0.27) at +0.50 eV."]}, "run_times": {"this_property": ["Our DFT code, r²SCAN single point with density of states (4 atoms, 1,001 k-points, 5,760-point k-mesh for the density of states): 54 s on 4 vCPUs (Intel Xeon)."]}}